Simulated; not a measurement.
{"material": "amorphous SiO₂/largely crystalline HfO₂ with an oxide layer of 75% Be and 25% Ce", "family": "dipole layers between amorphous silica and largely crystalline hafnia", "design": {"dopant": "Be", "codopant": "Ce", "share": 25}, "added_cations_1e14_per_cm2": {"Be": 5.44, "Ce": 1.81}, "method": "Learned potentials made this structure. NEP89 quenched the two films, and PET-MAD relaxed them, and then, with every mass set to 25 u, melted the middle of the stack at 5000 K, held it at 3200 K for 4.5 ps, cooled it to 1400 K in 9 ps and then to 100 K, and relaxed it. r²SCAN at 500 eV (PAW, Γ point, dipole correction) then relaxed it for up to 12 steps, towards 0.12 eV/Å. Atoms tagged 0 stayed where the potentials put them, and those tagged 2 moved as one body. The undoped stacks' and crystalline oxides' values were calculated beforehand in the DFT code, with the same PAW files. A threshold shift is the vacuum step of a blank, which is the same stack with a layer of HfO₂, less this stack's.", "check_against_measurements": "This method missed its check: for six elements, differences between mean shifts were 0.32 V off, where 0.25 was allowed and predicting no change gives 0.44. That supports a large change's direction, and not its size. The other quantities are unchecked. No measured shift was compared for Be. No measured shift was compared for Ce.", "limits": "There is no silicon channel, gate metal or fixed charge, and the layer was put at the interface by hand. The potentials have no explicit long-range electrostatics. PET-MAD's energies favour large dipoles more than r²SCAN's do, so it probably exaggerates differences between layers. The slab's free faces can set its gap. The melt's height is fixed by an assumed volume for each oxide, which the added thickness mostly repeats.", "note": "This is one small glass. Its step scatters from glass to glass by 0.6 to 1.2 V, depending on the layer, so only the mean of many is a prediction. A state's shares are as the DFT code divides it among the atoms, and another division would give other shares.", "zero_of_the_shifts": "The blank only adds HfO₂ to HfO₂, which should shift nothing, yet its vacuum step lies 0.26 ± 0.05 V from that of the stack with no layer, for an unknown cause. So the zero of these shifts is unsure by about that much, and those from the blank were mostly more negative than the measured ones. This layer's mean shift is negative from the blank and positive from the stack with no layer, so the calculation doesn't show which way it moves a threshold.", "threshold_shift_of_all_cells_V": {"mean": -0.1, "standard_error": 0.067, "cells": 124, "mean_from_the_stack_with_no_layer": 0.153}, "r2SCAN": {"vacuum_step_hafnia_less_silica_eV": -1.489, "slab_gap_eV": 1.674, "highest_filled_state_shares": {"O": 0.95, "Si": 0.0, "Hf": 0.05, "Be": 0.0, "Ce": 0.0}, "lowest_empty_state_shares": {"O": 0.04, "Si": 0.0, "Hf": 0.0, "Be": 0.0, "Ce": 0.96}, "threshold_shift_V": -0.13, "largest_force_left_eV_per_angstrom": 0.079, "dopants": {"Be": {"effective_coordination_number": 3.11, "oxygen_bond_angstrom": 1.573, "share_of_its_oxygens_on_Si": 0.65, "share_of_its_oxygens_on_Hf": 0.53}, "Ce": {"effective_coordination_number": 4.72, "oxygen_bond_angstrom": 2.197, "share_of_its_oxygens_on_Si": 0.7, "share_of_its_oxygens_on_Hf": 0.5}}, "Si_O_Si_bridges": 36, "oxygens_on_one_Si": 25, "O_O_bonds": 0}, "structure_from_the_learned_potentials": {"cell_angstrom": [10.5, 10.5, 28.0], "elements": "O O O O O O Si Si O Si Si O Si Si O O O Si O O O O O Si O Si O O O O O O Si O O Si Si Si O Si O O O O Si O O O Si O O Si Si Si O Si O O O Si O Si O O O Si O O O Si O O O Hf O Hf O O Hf O O O O O Hf Hf O O O O O O Hf O Hf O O O O Hf O O O O O O Hf Hf Hf Hf O O Hf O O O Hf Hf O O O Hf O O O Hf Hf Hf O Hf O O O Hf Hf O O Hf O O O O O Hf O O Be Be Be O O O O O Be O O Be Ce Ce Be O", "tags": "010010110101110000001111100001100101110110010101000011100010001111111111211221122212122212112112111122211112121122222122212122222121121112112111111111111111111111", "positions_angstrom": [[6.141, 8.973, 7.342], [7.727, 5.942, 11.899], [9.391, 1.949, 9.102], [10.166, 5.298, 6.296], [1.044, 7.8, 9.959], [6.963, 2.756, 8.454], [8.365, 3.202, 9.199], [3.562, 1.721, 11.944], [1.742, 6.793, 5.524], [4.035, 9.604, 10.645], [8.683, 5.002, 6.902], [1.451, 4.078, 13.195], [7.27, 4.392, 11.647], [1.668, 9.923, 15.835], [5.403, 3.307, 6.496], [3.148, 7.397, 7.7], [1.824, 9.548, 8.025], [3.17, 6.574, 6.296], [3.683, 3.306, 8.474], [4.172, 9.455, 9.091], [8.043, 8.359, 11.799], [5.064, 1.424, 12.629], [0.274, 2.016, 14.423], [3.001, 3.931, 9.935], [5.84, 7.08, 10.426], [0.199, 6.823, 6.046], [8.494, 9.266, 6.618], [4.538, 7.1, 5.567], [6.724, 8.22, 5.046], [7.096, 10.388, 13.283], [2.603, 6.128, 14.76], [7.877, 6.436, 6.68], [0.592, 8.653, 8.612], [3.705, 3.02, 11.086], [10.077, 9.801, 9.095], [9.027, 0.411, 9.602], [1.522, 8.277, 11.438], [5.576, 10.371, 12.721], [7.638, 0.006, 8.856], [8.43, 9.776, 12.415], [2.427, 0.498, 16.771], [3.407, 5.007, 6.547], [8.854, 4.558, 8.475], [0.796, 9.642, 11.795], [5.357, 8.448, 5.985], [7.197, 3.613, 13.041], [4.016, 9.436, 6.327], [8.432, 5.672, 17.437], [8.147, 7.855, 5.836], [7.968, 3.675, 6.216], [6.979, 1.038, 6.508], [7.304, 10.127, 7.329], [7.659, 2.19, 16.968], [5.194, 5.694, 9.965], [8.785, 0.336, 11.224], [4.506, 4.257, 7.463], [0.11, 7.644, 7.448], [5.345, 5.358, 8.376], [6.43, 3.401, 16.847], [3.329, 9.028, 7.775], [9.567, 7.525, 5.068], [6.842, 2.643, 6.844], [8.302, 3.521, 10.768], [2.559, 1.761, 13.179], [2.555, 8.523, 16.015], [1.692, 2.753, 14.133], [1.449, 4.015, 10.341], [1.76, 9.873, 14.197], [5.918, 4.495, 10.801], [4.176, 5.711, 15.035], [3.196, 8.452, 11.455], [5.525, 9.721, 11.261], [10.351, 3.533, 22.952], [1.787, 7.165, 17.523], [4.774, 7.209, 14.759], [10.349, 10.224, 21.426], [5.1, 9.105, 21.139], [6.59, 4.53, 19.301], [4.891, 8.661, 18.941], [5.099, 6.383, 20.94], [5.1, 3.854, 21.13], [6.848, 3.534, 22.949], [4.06, 1.967, 17.932], [8.599, 9.109, 21.134], [1.68, 0.859, 18.786], [6.85, 4.972, 21.42], [10.352, 6.34, 22.892], [10.347, 1.09, 22.903], [0.149, 9.802, 16.277], [1.599, 9.104, 21.135], [9.132, 2.545, 17.627], [5.104, 1.096, 15.573], [1.599, 7.631, 22.523], [3.26, 10.225, 19.379], [5.387, 2.744, 19.254], [8.6, 3.858, 21.137], [1.295, 2.75, 18.15], [2.57, 3.156, 15.445], [1.604, 5.194, 17.406], [9.427, 8.366, 15.43], [5.107, 1.132, 20.942], [8.6, 6.386, 20.937], [3.347, 8.78, 22.954], [6.771, 9.766, 19.408], [0.382, 7.65, 18.743], [10.407, 0.065, 19.199], [6.408, 5.43, 17.595], [1.6, 2.384, 22.528], [9.083, 6.967, 18.896], [5.099, 7.633, 22.526], [4.783, 4.586, 14.085], [7.002, 1.762, 18.56], [10.352, 4.97, 21.42], [3.35, 6.337, 22.895], [1.604, 6.381, 20.937], [10.348, 8.781, 22.95], [3.35, 10.218, 21.425], [8.402, 10.48, 18.541], [6.849, 6.34, 22.894], [6.85, 8.782, 22.952], [8.601, 1.138, 20.942], [2.978, 3.715, 17.377], [1.602, 3.851, 21.133], [10.161, 4.305, 15.451], [3.351, 3.531, 22.951], [3.351, 4.97, 21.421], [8.599, 7.636, 22.522], [5.101, 2.386, 22.524], [3.352, 1.089, 22.895], [10.236, 4.186, 17.568], [1.596, 1.131, 20.945], [0.319, 7.026, 15.938], [6.157, 7.299, 18.132], [6.85, 10.224, 21.427], [3.089, 8.131, 14.012], [7.732, 0.469, 16.69], [9.431, 6.976, 13.899], [8.6, 2.386, 22.529], [7.48, 8.09, 15.344], [10.095, 5.142, 19.292], [6.854, 1.091, 22.902], [3.248, 0.468, 10.994], [1.565, 7.342, 12.81], [0.536, 5.734, 14.196], [8.669, 8.63, 17.746], [3.596, 5.448, 10.179], [0.527, 10.058, 13.217], [7.076, 7.264, 11.295], [0.843, 4.44, 11.691], [3.385, 7.484, 18.595], [8.091, 2.494, 15.319], [4.806, 9.835, 17.335], [4.447, 5.245, 16.591], [9.53, 9.729, 13.66], [9.597, 2.851, 14.974], [4.625, 9.53, 13.72], [10.278, 5.437, 12.225], [9.09, 6.368, 12.512], [6.107, 9.479, 15.698], [5.943, 2.826, 14.494], [4.139, 0.772, 16.862], [3.843, 4.192, 19.118]]}, "structure_after_r2SCAN": {"cell_angstrom": [10.5, 10.5, 28.0], "elements": "O O O O O O Si Si O Si Si O Si Si O O O Si O O O O O Si O Si O O O O O O Si O O Si Si Si O Si O O O O Si O O O Si O O Si Si Si O Si O O O Si O Si O O O Si O O O Si O O O Hf O Hf O O Hf O O O O O Hf Hf O O O O O O Hf O Hf O O O O Hf O O O O O O Hf Hf Hf Hf O O Hf O O O Hf Hf O O O Hf O O O Hf Hf Hf O Hf O O O Hf Hf O O Hf O O O O O Hf O O Be Be Be O O O O O Be O O Be Ce Ce Be O", "tags": "010010110101110000001111100001100101110110010101000011100010001111111111211221122212122212112112111122211112121122222122212122222121121112112111111111111111111111", "positions_angstrom": [[6.141, 8.973, 7.342], [7.821, 5.993, 11.767], [9.391, 1.949, 9.102], [10.166, 5.298, 6.296], [1.072, 7.792, 9.941], [6.963, 2.756, 8.454], [8.365, 3.197, 9.189], [3.662, 1.742, 11.904], [1.742, 6.793, 5.524], [4.079, 9.614, 10.638], [8.683, 5.002, 6.902], [1.56, 4.045, 13.147], [7.311, 4.451, 11.61], [1.772, 9.897, 15.748], [5.403, 3.307, 6.496], [3.148, 7.397, 7.7], [1.824, 9.548, 8.025], [3.17, 6.574, 6.296], [3.683, 3.306, 8.474], [4.172, 9.455, 9.091], [8.042, 8.428, 11.724], [5.186, 1.456, 12.543], [0.401, 1.962, 14.35], [3.019, 3.933, 9.921], [5.833, 7.109, 10.416], [0.199, 6.823, 6.046], [8.494, 9.266, 6.618], [4.538, 7.1, 5.567], [6.724, 8.22, 5.046], [7.154, 10.404, 13.253], [2.704, 6.111, 14.694], [7.877, 6.436, 6.68], [0.592, 8.653, 8.612], [3.763, 3.056, 11.071], [10.077, 9.801, 9.095], [9.033, 0.416, 9.594], [1.547, 8.28, 11.412], [5.649, 10.392, 12.66], [7.638, 0.006, 8.856], [8.485, 9.794, 12.382], [2.556, 0.456, 16.682], [3.407, 5.007, 6.547], [8.854, 4.558, 8.475], [0.831, 9.653, 11.747], [5.357, 8.448, 5.985], [7.309, 3.758, 13.053], [4.016, 9.436, 6.327], [8.569, 5.601, 17.338], [8.147, 7.855, 5.836], [7.968, 3.675, 6.216], [6.979, 1.038, 6.508], [7.304, 10.127, 7.329], [7.791, 2.113, 16.83], [5.193, 5.717, 9.962], [8.831, 0.384, 11.219], [4.506, 4.257, 7.463], [0.11, 7.644, 7.448], [5.345, 5.358, 8.376], [6.602, 3.368, 16.697], [3.329, 9.028, 7.775], [9.567, 7.525, 5.068], [6.842, 2.643, 6.844], [8.28, 3.501, 10.752], [2.71, 1.737, 13.171], [2.658, 8.502, 15.916], [1.809, 2.727, 14.087], [1.47, 3.962, 10.317], [1.838, 9.853, 14.112], [5.924, 4.538, 10.823], [4.282, 5.711, 14.965], [3.23, 8.476, 11.468], [5.583, 9.734, 11.208], [10.485, 3.437, 22.852], [1.911, 7.106, 17.401], [4.864, 7.22, 14.691], [10.484, 10.127, 21.326], [5.234, 9.009, 21.039], [6.719, 4.424, 19.194], [5.042, 8.584, 18.849], [5.233, 6.287, 20.84], [5.234, 3.758, 21.03], [6.982, 3.438, 22.849], [4.204, 1.921, 17.825], [8.734, 9.012, 21.033], [1.801, 0.788, 18.699], [6.984, 4.876, 21.32], [10.486, 6.243, 22.791], [10.482, 0.994, 22.803], [0.26, 9.774, 16.212], [1.733, 9.008, 21.034], [9.274, 2.436, 17.493], [5.221, 1.049, 15.483], [1.733, 7.535, 22.423], [3.39, 10.152, 19.284], [5.505, 2.638, 19.178], [8.735, 3.762, 21.037], [1.425, 2.686, 18.081], [2.681, 3.133, 15.394], [1.706, 5.136, 17.306], [9.512, 8.336, 15.389], [5.241, 1.036, 20.842], [8.734, 6.29, 20.837], [3.481, 8.683, 22.853], [6.916, 9.723, 19.301], [0.497, 7.552, 18.621], [10.541, -0.019, 19.105], [6.546, 5.353, 17.511], [1.734, 2.288, 22.428], [9.188, 6.894, 18.8], [5.233, 7.536, 22.426], [4.886, 4.591, 14.007], [7.116, 1.715, 18.421], [10.486, 4.874, 21.32], [3.484, 6.241, 22.795], [1.738, 6.285, 20.837], [10.482, 8.685, 22.85], [3.484, 10.122, 21.325], [8.542, 10.427, 18.422], [6.983, 6.244, 22.794], [6.984, 8.686, 22.852], [8.735, 1.042, 20.842], [3.09, 3.674, 17.318], [1.736, 3.755, 21.033], [10.253, 4.249, 15.374], [3.485, 3.435, 22.85], [3.485, 4.873, 21.32], [8.733, 7.54, 22.422], [5.235, 2.29, 22.424], [3.486, 0.993, 22.794], [10.354, 4.107, 17.484], [1.73, 1.035, 20.845], [0.431, 7.002, 15.836], [6.368, 7.199, 18.168], [6.984, 10.128, 21.327], [3.17, 8.116, 13.907], [7.84, 0.39, 16.566], [9.496, 6.947, 13.834], [8.734, 2.289, 22.429], [7.557, 8.05, 15.285], [10.207, 5.059, 19.201], [6.988, 0.995, 22.802], [3.317, 0.492, 10.967], [1.595, 7.328, 12.766], [0.616, 5.707, 14.137], [8.811, 8.575, 17.634], [3.595, 5.459, 10.172], [0.581, 10.065, 13.173], [7.125, 7.308, 11.214], [0.901, 4.378, 11.675], [3.544, 7.423, 18.426], [8.216, 2.4, 15.187], [4.936, 9.761, 17.25], [4.578, 5.215, 16.512], [9.588, 9.72, 13.619], [9.718, 2.797, 14.885], [4.688, 9.546, 13.643], [10.323, 5.349, 12.2], [9.163, 6.294, 12.479], [6.188, 9.453, 15.566], [6.059, 2.838, 14.422], [4.264, 0.708, 16.776], [3.964, 4.117, 19.059]]}, "run_times": ["melt and quench of 2 cells with the learned potential PET-MAD, 64 runs (162 atoms): 1,854 to 4,591 s each on 4 vCPUs (AMD EPYC, Intel Xeon).", "r²SCAN relaxation, 128 runs (162 atoms): 320 to 6,192 s each on 16 vCPUs (AMD EPYC, Intel Xeon).", "HSE06 single point, 4 runs (162 atoms): 455 to 1,738 s each on 16 vCPUs (AMD EPYC, Intel Xeon)."]}